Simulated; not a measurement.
{"formula": "AgZnInSe3", "space_group": "Cm", "property": "Seebeck coefficient against doping and temperature", "of": {"carriers": "electrons"}, "method": {"name": "Boltzmann equation at a constant relaxation time, on HSE06's bands with spin–orbit coupling, as our own script fitted them to its levels and r²SCAN's", "program": "The DFT code and BoltzTraP2 26.3.1", "known_error": "In our tests on 16 doped crystals with gaps under 1 eV in r²SCAN, it missed 66 measured coefficients by 20 μV/K in the median, and nine in ten by under 70."}, "notes": ["BoltzTraP2 interpolated the bands from 452 k-points that symmetry leaves distinct, and misses further points near the edges by about 1 meV.", "Each mass is that of one parabolic band with as many electrons and the same conductivity or Seebeck coefficient.", "The values without an axis are for grains of all orientations side by side. In so low a symmetry the axes are the conductivity's principal ones, which are found anew at each doping and temperature.", "While one sign of carrier conducts, the coefficient depends on how the relaxation time changes with energy, and not on its length. The second set of values has scattering in proportion to the density of states, which in doped crystals missed measurements by more, nearly always falling short, and sometimes had the wrong sign.", "The highest power factor is sought among the dopings of 10¹⁷ to 10²¹ per cm³ that give the coefficient the carriers' own sign, and leave the Fermi level within 0.5 eV of the gap.", "Doping only moves the Fermi level in the static crystal's bands, which is crude at 10²¹ per cm³. Phonon drag and polarons are left out, and whether the crystal can be so doped or so heated isn't calculated.", "The remaining notes are on the crystal's structure and ground state.", "r²SCAN+rVV10 puts Cu's and Ag's filled d levels too high, so such a compound's gap is typically 0.6 to 1.1 eV too narrow, and can close."], "caution": "Some of these results are doubtful; see the notes after them.", "values": {"net_doping_per_cm3": [1e+18, 1e+19, 1e+20, 1e+21], "seebeck_coefficient_microvolt_per_K": {"300 K": [-216, -74, null, null], "600 K": [-307, -135, -43, null], "900 K": [-362, -182, -64, null]}, "seebeck_coefficient_with_scattering_by_density_of_states_microvolt_per_K": {"300 K": [-166, -39, null, null], "600 K": [-248, -83, -6, null], "900 K": [-299, -120, -12, null]}, "seebeck_coefficient_by_axis_microvolt_per_K": {"best conducting": {"300 K": [-216, -73, null, null], "600 K": [-306, -134, -44, null], "900 K": [-358, -182, -66, null]}, "second": {"300 K": [-216, -74, null, null], "600 K": [-307, -135, -43, null], "900 K": [-364, -182, -64, null]}, "third": {"300 K": [-216, -74, null, null], "600 K": [-307, -134, -41, null], "900 K": [-363, -181, -61, null]}}, "conductivity_over_relaxation_time_1e18_per_ohm_m_s": {"300 K": [0.24, 2.1, null, null], "600 K": [0.21, 2.0, 13, null], "900 K": [0.2, 1.8, 13, null]}, "conductivity_over_relaxation_time_by_axis_1e18_per_ohm_m_s": {"best conducting": {"300 K": [0.25, 2.2, null, null], "600 K": [0.23, 2.1, 14, null], "900 K": [0.21, 1.9, 14, null]}, "second": {"300 K": [0.24, 2.1, null, null], "600 K": [0.21, 2.0, 13, null], "900 K": [0.2, 1.8, 13, null]}, "third": {"300 K": [0.22, 1.9, null, null], "600 K": [0.2, 1.8, 12, null], "900 K": [0.18, 1.7, 12, null]}}, "undoped_seebeck_coefficient_microvolt_per_K": {"600 K": -506, "900 K": -340}, "undoped_seebeck_coefficient_with_scattering_by_density_of_states_microvolt_per_K": {"600 K": -752, "900 K": -494}, "undoped_seebeck_coefficient_by_axis_microvolt_per_K": {"best conducting": {"600 K": -207, "900 K": -122}, "second": {"600 K": -677, "900 K": -466}, "third": {"600 K": -799, "900 K": -548}}, "undoped_conductivity_over_relaxation_time_1e18_per_ohm_m_s": {"600 K": 0.00065, "900 K": 0.022}, "undoped_conductivity_over_relaxation_time_by_axis_1e18_per_ohm_m_s": {"best conducting": {"600 K": 0.00084, "900 K": 0.029}, "second": {"600 K": 0.00058, "900 K": 0.02}, "third": {"600 K": 0.00052, "900 K": 0.018}}, "undoped_carriers_of_each_sign_per_cm3": {"600 K": 2500000000000000.0, "900 K": 9.5e+16}, "fermi_level_above_the_conduction_band_bottom_eV": {"300 K": [0.01, 0.14, null, null], "600 K": [-0.05, 0.12, 0.49, null], "900 K": [-0.13, 0.08, 0.48, null]}, "conductivity_mass_in_electron_masses": {"300 K": [0.12, 0.14, null, null], "600 K": [0.13, 0.14, 0.22, null], "900 K": [0.14, 0.15, 0.22, null]}, "seebeck_mass_in_electron_masses": {"300 K": [0.11, 0.12, null, null], "600 K": [0.12, 0.12, 0.15, null], "900 K": [0.12, 0.13, 0.16, null]}, "highest_power_factor_over_relaxation_time_1e10_W_per_m_K2_s": {"300 K": 1.3, "600 K": 3.5, "900 K": 6.4}, "doping_at_that_power_factor_per_cm3": {"300 K": 3e+18, "600 K": 1e+19, "900 K": 2e+19}, "seebeck_coefficient_at_that_power_factor_microvolt_per_K": {"300 K": -132, "600 K": -132, "900 K": -136}, "gap_of_these_bands_eV": 0.93}, "structure": {"cell": {"a": 13.861, "b": 4.132, "c": 5.985, "beta": 115.6}, "sites": [["Ag", "2a", 0, 0, 0], ["Zn", "2a", 0.3405, 0, 0.3465], ["In", "2a", 0.6696, 0, 0.6629], ["Se", "2a", 0.1792, 0, 0.9424], ["Se", "2a", 0.496, 0, 0.2661], ["Se", "2a", 0.8344, 0, 0.5642]], "relaxed_in": "r²SCAN+rVV10", "starting_structure": "a calculated one, made by putting other elements into a structure from the Materials Project or the Crystallography Open Database and relaxing it with the learned potential PET-OMat"}, "ground_state": {"method": "r²SCAN+rVV10", "program": "dft", "energy_above_hull_meV_per_atom": 18, "magnetic_order": "none"}, "notes_on_the_results": {"notes": ["The bands are r²SCAN's, corrected by a fit to HSE06's own levels at 44 k-points. Near the edges the fit misses a point that is left out of it by about 2 meV, on average.", "The bands have a gap of 0.93 eV, against a gap of 0.41 eV in r²SCAN with spin–orbit coupling. HSE06 was made self-consistent on a thin k-mesh, which can widen a narrow gap by about 0.05 eV.", "Within 0.3 eV of their bottom, the conduction bands have minima at Γ (one valley).", "The undoped values hang on the gap, and the coefficient above all on the assumption that electrons and holes have the same relaxation time. At 600 and 900 K they hold only for a perfect crystal, since a real one's defects can outnumber so few carriers. At 600 K the coefficient can be tens of μV/K off, since the sums count no state over 18 kT from the Fermi level. At 300 K the gap is too wide for the sums to give them.", "A null Seebeck coefficient at one doping is where the Fermi level would lie over 0.5 eV beyond the gap, which wasn't calculated."]}, "run_times": {"this_property": ["r²SCAN single point, 2 runs (6 atoms): 14 s (64 k-points) and 22 s (243 k-points) on 4 vCPUs (AMD EPYC).", "r²SCAN single point with band energies (6 atoms, 144 k-points, bands at 283 k-points): 15 s on 16 vCPUs (AMD EPYC).", "r²SCAN single point with band energies (6 atoms, 144 k-points, bands at 10 k-points): 14 s on 4 vCPUs (AMD EPYC).", "r²SCAN+SOC single point with band energies, 8 runs (6 atoms, 135 k-points): from 10 s (bands at 4 k-points) to 41 s (bands at 145 k-points) on 16 vCPUs (AMD EPYC), summing to 3.6 min.", "Gaussian-process model of a hybrid's correction to the bands, 3 runs: 2 s each on 4 vCPUs (Intel Xeon), summing to 6 s.", "HSE06+SOC single point with band energies, 2 runs (6 atoms, 36 k-points, light settings): 2.0 min (bands at 18 k-points) and 2.1 min (bands at 13 k-points) on 16 vCPUs (AMD EPYC).", "BoltzTraP2, band interpolation and Boltzmann transport (6 atoms, 8 bands, 452 irreducible k-points): 24 s on 4 vCPUs (Intel Xeon).", "BoltzTraP2, band interpolation and search for valleys (6 atoms, 8 bands, 452 irreducible k-points): 21 s on 4 vCPUs (Intel Xeon).", "Together these used 2.2 vCPU-hours."]}}